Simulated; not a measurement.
{"formula": "TiAgB", "space_group": "P-3m1", "property": "Bader charges", "method": {"name": "r²SCAN, with Bader's analysis of the density", "program": "our DFT code", "known_error": "In our tests on over 100 crystals, our DFT code's and VASP's mean charges of an element differed by 0.01 e in the median, and by about 0.3 e at most, in perchlorates, where our DFT code's match a calculation with all the electrons."}, "notes": ["A Bader charge is not an oxidation state: in a salt it's usually smaller, and in an alloy it also counts how the atoms share the space.", "Our own script averages the atoms' charges, and gives any maximum of the density on a bond between two like atoms of a non-metal or metalloid to those atoms.", "Electrons between the atoms, as in an electride, count as an atom's unless the density has a maximum there."], "values": {"mean_charges_e": {"Ti": 1.34, "Ag": -0.43, "B": -0.92}, "mean_basin_volumes_Å3": {"Ti": 10.4, "Ag": 20.1, "B": 8.9}}, "structure": {"cell": {"a": 3.009, "c": 10.048}, "sites": [["Ti", "2c", 0, 0, 0.1546], ["Ag", "2d", "1/3", "2/3", 0.3831], ["B", "2d", "1/3", "2/3", 0.9989]], "relaxed_in": "r²SCAN", "starting_structure": "a calculated one from the Alexandria database"}, "ground_state": {"method": "r²SCAN", "program": "our DFT code", "energy_above_hull_meV_per_atom": 77, "magnetic_order": "none"}, "run_times": {"this_property": ["Our DFT code, r²SCAN single point with Bader charges (6 atoms, 1,280 k-points): 15 s on 4 vCPUs (Intel Xeon)."]}}